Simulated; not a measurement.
{"title": "Dissociative adsorption, on bare Ta(110): TaCl₅ dissociates at its bond to Cl", "sort": "dissociative adsorption", "process": "Steps of this sort occur in chemical vapour and atomic layer deposition. These molecules and this surface are one of many combinations that were calculated for comparison, and need not be a working process.", "equation": "TaCl₅ → TaCl₄* + Cl*", "notation": "A star marks what is bound to the surface.", "surface": "bare Ta(110)", "molecules": ["TaCl₅, tantalum pentachloride"], "series": [{"series": "on several surfaces: TaCl₅ dissociates at its bond to Cl", "what_changes": "the surface", "here": "bare Ta(110)"}, {"series": "on bare Ta(110): MCl₅ dissociates at its bond to Cl", "what_changes": "the central atom M", "here": "Ta"}, {"series": "on bare Ta(110): TaL₅ dissociates at its bond to L", "what_changes": "the ligand L", "here": "Cl"}], "method": {"slab": "The slab was cut from the bulk crystal, with 4 atomic layers. The lowest 2 are held at the bulk's places. The cell has r²SCAN+rVV10's own lattice constants. For this record DFT relaxed all but the 32 held atoms of the slab's 64 (Ta₆₄), in a periodic cell of 11.41 by 11.41 Å at 109° (1.23 nm²) that is 27.5 Å high.", "dft": "Plane-wave PAW DFT in our DFT code, with a cutoff of 510 eV (around which the plane waves fade out), a 3×3 mesh of k-points shifted from Γ by 0.5 and 0.5 of a step, Gaussian smearing of 0.2 eV and a dipole correction. Each gas is one molecule in a box, at the same cutoff. Structures were converged on r²SCAN+rVV10's own forces, to 0.03 eV/Å unless a doubt says otherwise, by our optimiser, in which a learned potential only chooses the next point. Each energy is then a single point with a search for lower electronic states, magnetic ones included. The values in rev-vdW-DF2 and RPBE are such single points on r²SCAN+rVV10's structures, and not those methods' own minima or saddles. RPBE has no dispersion term, so can put a state that dispersion binds, as it does a large adsorbed molecule, far too high.", "search": "Paths were searched with the potential PET-MAD (PET-MAD-S 1.6, learned from r²SCAN without spin), with D3(BJ) added. From 8 choices of reacting atoms it relaxed 224 poses with the bonds half made, tried to climb from 34 of them to saddles, and drove the bonds from 20 other starts, and found 20 paths, repeats included. The choices were of these sorts: over one Ta atom; with the molecule's Ta brought to a Ta atom bonded to ten Ta, and its Cl to a Ta atom bonded to ten Ta; with only the ligand brought to a Ta atom bonded to ten Ta. A second learned potential made 149 further searches for saddles and relaxed 200 poses of the adsorbed gas. One of the lowest paths was then tried in DFT. A lower path, or another reaction altogether, may exist. Any barrier between the gas and the path's start wasn't searched for in DFT.", "zero_point_terms": "They are harmonic, from the vibrations of 7 atoms at and around the reacting bonds, with all the others held. Each is for r²SCAN+rVV10's own states, and needn't suit a method whose value is between others."}, "known_errors": ["This sort of step missed our check against measurements. Against 10 barriers from the gas to the dissociation of H₂, CH₄ and NH₃ on elemental metals, derived from experiments, r²SCAN+rVV10 was off by 0.34 eV on average (55% of their mean size), and too low in 9. Of 24 differences over 0.3 eV between those cases, r²SCAN+rVV10 had the right sign in 24, and was off by 0.26 eV (35%) on average. Most of the references are for a rigid face, where ours relaxes. That of H₂ on Ru is on the way in from the gas, where ours is a later saddle. No precursor was checked.", "In 97 random steps of this kind, searched with one potential, a second search with twice the tries found a path more than 0.1 eV lower, or one with no barrier, in 16, where barriers averaged 0.9 eV. Three slower ones hadn't ended, and neither search can find a mechanism that wasn't among its routes.", "On our structures, mostly of non-metals, VASP's single points repeated 133 of r²SCAN+rVV10's barriers to 0.008 eV on average (1% of their mean size), and 159 reaction energies to 0.012 eV (1%). A finer k-mesh moved such values by under 0.01 eV on average (under 1%), and by 0.17 eV at most.", "Energies are electronic ones, extrapolated to no smearing, with no zero-point, thermal or entropy terms and no spin–orbit coupling. They hold for this slab and coverage, and the slab's size wasn't varied for this case."], "doubts": ["Some of these results are doubtful; see the notes after them."], "reacting_bonds": {"site_and_mechanism": "with only the ligand brought to a Ta atom bonded to ten Ta", "bonds_to_break": ["Ta65–Cl66"], "pairs_that_the_search_drew_together": ["Cl66–Ta50"]}, "outcome": "No barrier was found along this path. DFT followed it downhill to the reacted state. It starts 0.26 eV below the reactants apart, with the gas's nearest atom 4.2 Å from one of the surface's. The gas can also stay whole, as the adsorbed complex, and the barrier from that is unknown.", "values": [{"quantity": "barrier from the path's start to its end", "definition": "No saddle was found, in r²SCAN+rVV10. The other methods didn't test that.", "eV": {"r²SCAN+rVV10": 0.0}}, {"quantity": "adsorption energy", "definition": "The energy of the adsorbed complex less that of the reactants apart. It's negative where the gas binds, before it reacts. Only places near the reacting sites were searched.", "eV": {"r²SCAN+rVV10": -5.72, "rev-vdW-DF2": -4.74, "RPBE": -2.51}, "agreement": "The slab's 2 methods with dispersion agree on the sign, and span 0.98 eV, or 17% of r²SCAN+rVV10's value. RPBE, without dispersion, has the same sign as r²SCAN+rVV10.", "zero_point_term_to_add_eV": {"r²SCAN+rVV10": 0.01}}, {"quantity": "reaction energy, with further reactions", "definition": "The energy of the path's end less that of the reactants apart. It's negative where the step releases energy. The product is the minimum in which this path ends, and may not be the lowest. It isn't that of the equation as written, since other bonds have changed too (in the path's end, Ta49–Ta65, Ta52–Ta65, Ta57–Cl69, Ta58–Cl69, Ta61–Ta65, Ta62–Cl69 and Ta64–Ta65 formed, and Ta65–Cl69 parted).", "eV": {"r²SCAN+rVV10": -6.58, "rev-vdW-DF2": -5.61, "RPBE": -3.28}, "agreement": "The slab's 2 methods with dispersion agree on the sign, and span 0.97 eV, or 15% of r²SCAN+rVV10's value. RPBE, without dispersion, has the same sign as r²SCAN+rVV10.", "zero_point_term_to_add_eV": {"r²SCAN+rVV10": 0.02}}, {"quantity": "reaction energy to the lowest product found", "definition": "The same equation's energy, to the lowest product of a separate search over sites and conformers, which a learned potential proposed and DFT relaxed. No path to that product was calculated. This case's series take this value. Its route or site, before it relaxed: with only the ligand brought to a Ta atom bonded to ten Ta. In it Cl67 is bonded to Ta50, Ta55 and Ta51.", "eV": {"r²SCAN+rVV10": -6.19, "rev-vdW-DF2": -5.34, "RPBE": -3.34}, "agreement": "The slab's 2 methods with dispersion agree on the sign, and span 0.85 eV, or 14% of r²SCAN+rVV10's value. RPBE, without dispersion, has the same sign as r²SCAN+rVV10."}], "states": {"about": "All of these are r²SCAN+rVV10's, unless a key names another method. An atom's number is its place in the cell, and a bonded neighbour is any atom within about 1.3 times the sum of the covalent radii, which at a saddle can be a mere contact. Energies count from the surface before the step, with any arriving gas far away. Where a molecule has no bound empty level, its LUMO is a state of its box. A d band's centre is taken from 10 eV below the Fermi level to 5 eV above. The dipole is the whole cell's, and is positive where its positive end is on top.", "in_order": [{"state": "the surface before the step", "is": "a minimum", "bonded_neighbours_Å": {"Ta50": "10 Ta at 2.78 to 3.30"}, "bader_charges_e": {"Ta50": -0.13}, "work_function_eV": 4.98, "d_band_centres_from_the_fermi_level_eV": {"Ta50": 0.65}, "dipole_e_Å": 0.04}, {"state": "the arriving gas", "is": "a molecule of TaCl₅", "lengths_Å": {"Ta65–Cl66": 2.27}, "bonded_neighbours_Å": {"Ta65": "Cl66 2.27, Cl68 2.27, Cl67 2.27, Cl70 2.32, Cl69 2.32", "Cl66": "Ta65 2.27"}, "bader_charges_e": {"Ta65": 2.56, "Cl66": -0.5}, "homo_lumo_gap_eV": {"r²SCAN+rVV10": 3.79}}, {"state": "the adsorbed complex", "is": "a minimum off the path, the lowest that was found with the gas whole, which may lie at another site", "energy_eV": -5.72, "lengths_Å": {"Ta65–Cl66": 2.55, "Ta65–Ta50": 2.68, "Ta65–Ta55": 2.68}, "bonded_neighbours_Å": {"Ta50": "11 Ta at 2.68 to 3.52, Cl67 2.74, Cl69 2.74", "Ta55": "11 Ta at 2.68 to 3.52, Cl66 2.74, Cl70 2.74", "Ta65": "Cl68 2.38, Cl66 2.55, Cl70 2.56, Cl67 2.56, Cl69 2.56, Ta50 2.68, Ta55 2.68, Ta54 3.08, Ta51 3.08", "Cl66": "Ta65 2.55, Ta56 2.61, Ta51 2.62, Ta55 2.74"}, "bader_charges_e": {"Ta50": 0.21, "Ta55": 0.21, "Ta65": 1.21, "Cl66": -0.72, "sum over the atoms from the gas": -2.3}, "work_function_eV": 5.03, "dipole_e_Å": 0.0, "other_bonds_since_the_reactants": "Ta49–Cl67, Ta50–Ta65, Ta50–Cl67, Ta50–Cl69, Ta51–Ta65, Ta51–Cl66, Ta51–Cl69, Ta54–Ta65 and 8 more formed"}, {"state": "the path's start", "is": "no minimum, but the point from which DFT's free relaxation began, as the potential's search placed it", "energy_eV": -0.26, "lengths_Å": {"Ta65–Cl66": 2.28, "Cl66–Ta50": 4.18}}, {"state": "the path's end", "is": "a minimum", "energy_eV": -6.58, "lengths_Å": {"Ta65–Cl66": 3.59, "Cl66–Ta50": 2.52}, "bonded_neighbours_Å": {"Ta50": "Cl66 2.52, 10 Ta at 2.71 to 3.32", "Ta65": "Cl68 2.33, Cl67 2.54, Cl70 2.61, Ta64 2.64, Ta49 2.66, Ta61 2.90, Ta52 3.26", "Cl66": "Ta50 2.52, Ta54 2.54, Ta49 2.63"}, "bader_charges_e": {"Ta50": 0.09, "Ta65": 0.72, "Cl66": -0.72, "sum over the atoms from the gas": -2.88}, "work_function_eV": 4.18, "dipole_e_Å": 0.57, "other_bonds_since_the_reactants": "Ta49–Ta65, Ta49–Cl66, Ta49–Cl70, Ta52–Ta65, Ta52–Cl67, Ta52–Cl70, Ta53–Cl70, Ta54–Cl66 and 8 more formed, and Ta65–Cl69 parted"}]}, "structures": {"about": "Positions in Å of the reacting groups and the atoms that hold them, with the vacuum along +z. The slab is periodic in its plane, so two bonded atoms may be printed a cell apart. The minima and saddles are r²SCAN+rVV10's.", "the path's start": "Ta49 3.80 5.38 12.89; Ta50 2.85 8.07 12.90; Ta52 4.75 2.69 12.89; Ta53 6.65 5.38 12.89; Ta54 5.71 8.07 12.89; Ta57 -1.91 5.38 12.88; Ta58 -2.85 8.07 12.89; Ta61 0.95 5.38 12.89; Ta62 0.00 8.07 12.89; Ta63 2.85 0.00 12.89; Ta64 1.90 2.69 12.89; Ta65 2.62 7.50 19.08; Cl66 3.31 8.25 17.05; Cl67 3.10 5.38 19.73; Cl68 1.45 8.84 20.49; Cl69 0.64 6.77 18.12; Cl70 4.60 8.25 20.02", "the path's end": "Ta49 3.83 5.42 12.99; Ta50 2.74 8.14 12.87; Ta52 4.84 2.63 12.95; Ta53 6.76 5.37 12.85; Ta54 5.72 8.15 12.96; Ta57 -1.94 5.36 12.97; Ta58 -2.94 8.13 12.90; Ta61 0.98 5.33 13.02; Ta62 -0.03 8.15 12.97; Ta63 2.82 -0.05 12.86; Ta64 1.84 2.66 12.87; Ta65 2.70 4.04 14.96; Cl66 4.17 7.31 14.78; Cl67 3.37 1.59 14.85; Cl68 1.06 5.49 15.74; Cl69 -1.55 7.13 14.79; Cl70 5.30 4.26 14.92"}, "notes_on_the_results": {"doubts": ["By the path's end, Ta49–Ta65, Ta52–Ta65, Ta57–Cl69, Ta58–Cl69, Ta61–Ta65, Ta62–Cl69 and Ta64–Ta65 formed, and Ta65–Cl69 parted too. The equation doesn't show that, and the energies include it."]}, "run_times": ["search for the step's paths with the learned potential PET-MAD and D3(BJ) (70 atoms): 2,876 s on 16 vCPUs (AMD EPYC).", "first guesses at the step's saddles with the learned potential PET-MAD and D3(BJ) (70 atoms): 235 s on 16 vCPUs (AMD EPYC).", "searches for saddles and their ends with a learned potential, and not DFT, 3 runs (70 atoms): 27 to 30 s each on one shared H100.", "turning groups about their bonds, with no energies: 2 s on 4 vCPUs (AMD EPYC).", "relaxations with a learned potential, and not DFT, 2 runs (70 atoms): 27 to 53 s each on one shared H100.", "checks of the proposed structures with the learned potential PET-MAD and D3(BJ), 2 runs (70 atoms): 12 to 75 s each on 8 vCPUs (AMD EPYC).", "r²SCAN+rVV10 relaxation in our DFT code, with the learned potential PET-MAD choosing the steps, 7 runs (64 to 70 atoms): 254 to 438 s each on 16 vCPUs (AMD EPYC, Intel Xeon).", "r²SCAN+rVV10 single point in our DFT code, with a search for lower electronic states, 9 runs (64 to 70 atoms): 1,514 to 4,225 s each on 16 vCPUs (AMD EPYC, Intel Xeon, Intel Xeon 6975P-C, Intel Xeon Platinum 8488C).", "r²SCAN+rVV10 relaxation of a molecule in our DFT code, with the learned potential PET-MAD choosing the steps (6 atoms): 18 s on 8 vCPUs (AMD EPYC).", "r²SCAN+rVV10 single point of a molecule in our DFT code, with a search for lower electronic states (6 atoms): 31 s on 8 vCPUs (AMD EPYC).", "r²SCAN+rVV10 search for saddles and their ends in our DFT code, with the learned potential PET-MAD choosing the steps (70 atoms): 2,792 s on 16 vCPUs (AMD EPYC).", "search for the lowest product with the learned potential PET-MAD and D3(BJ) (70 atoms): 416 s on 16 vCPUs (AMD EPYC).", "rev-vdW-DF2 single point in our DFT code, with a search for lower electronic states, 2 runs (64 to 70 atoms): 1,139 to 2,017 s each on 16 vCPUs (AMD EPYC, Intel Xeon).", "RPBE single point in our DFT code, with a search for lower electronic states, 2 runs (64 to 70 atoms): 947 to 1,025 s each on 16 vCPUs (AMD EPYC, Intel Xeon).", "rev-vdW-DF2 single point of a molecule in our DFT code, with a search for lower electronic states (6 atoms): 35 s on 8 vCPUs (AMD EPYC 9755).", "RPBE single point of a molecule in our DFT code, with a search for lower electronic states (6 atoms): 20 s on 8 vCPUs (AMD EPYC 9755).", "rev-vdW-DF2 single points on 2 structures in our DFT code, with a search for lower electronic states (70 atoms): 1,667 s on 16 vCPUs (AMD EPYC).", "RPBE single points on 2 structures in our DFT code, with a search for lower electronic states (70 atoms): 2,021 s on 16 vCPUs (Intel Xeon 6975P-C).", "r²SCAN+rVV10 force constants by finite differences in our DFT code, 3 runs (64 to 70 atoms): 549 to 4,135 s each on 16 vCPUs (AMD EPYC, Intel Xeon).", "r²SCAN+rVV10 force constants by finite differences in our DFT code (6 atoms): 255 s on 8 vCPUs (AMD EPYC 9755)."]}